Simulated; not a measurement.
{"material": "amorphous Si₆₀Ba₄₀ oxynitride with 20% N", "family": "silicate glasses and oxynitrides", "design": {"base": "Si", "second": "Ba", "second_percent": 40, "third": null, "third_percent": 0, "fourth": null, "fourth_percent": 0, "nitrogen": 20}, "nominal_atomic_percent": {"Ba": 16.3, "N": 11.85, "O": 47.41, "Si": 24.44}, "method": "One cell of this glass, which learned potentials quenched from the melt and DFT then relaxed. One cell's values scatter about the glass's. Springs kept the hot anions from pairing. So fast a quench leaves more disorder than a real glass has, and the composition may really crystallise or unmix. VASP then calculated the cells in r²SCAN+rVV10 at one k-point, without spin. A cell counts as relaxed if no force is over 0.15 eV/Å. A learned potential proposes how the ions follow a strain or a field, and directions in which it slides are pinned. That can leave one cell's modulus a fifth too high. The moduli are Voigt's averages, an upper bound. Neighbours are counted within 1.32 times the cation's usual distance to its three nearest anions, and their means are over the cations. The mean bond length averages each kind of bond's median. The formation energy is from the elements' crystals and molecules, whose runs had their own cutoff and k-meshes, with no correction. The electrons' responses are plain r²SCAN's. The spectrum is of independent electrons on a finer mesh, with the empty bands raised by HSE06's shift. Tauc's line is fitted where α is 30,000 to 200,000 per cm, and no gap is given where it ends well below the cells' lowest transitions. The index is at 633 nm, from ε∞ in a finite field, with that spectrum's dispersion.", "check_against_measurements": {"summary": "Against measurements on dense films and bulk glasses of oxides and oxynitrides, this method's mean error, and its root-mean-square error in a change, were: density 1% low and 5% (45 cases); Young's modulus 18% low and 21% (29 cases); index 1% high and 3% (34 cases); dielectric constant κ 3% low and 37% (76 cases); Tauc gap 13% low and 23% (31 cases, and 1 with no value). Over amorphous materials of all sorts, they were 1% high and 2% for 50 bond lengths, and 1% high and 13% for 53 coordination numbers. No formation energy or thermal conductivity was compared.", "properties": {"density": {"bar": "met", "least_change_taken_as_resolved": "12%"}, "Young's modulus": {"bar": "missed, with an error in a change of 21% (23% among films), against a bar of 11% and 64% for predicting no change", "least_change_taken_as_resolved": "26%"}, "refractive index": {"bar": "missed, with an error in a change of 4.1% among films, against a bar of 3.5% and 19% for predicting no change", "least_change_taken_as_resolved": "7%"}, "dielectric constant κ": {"bar": "missed, with an error in a change of 37% (45% among films), against a bar of 15% and 90% for predicting no change", "least_change_taken_as_resolved": "45%"}, "Tauc gap": {"bar": "missed, with an error in a change of 23%, against a bar of 9% and 39% for predicting no change", "least_change_taken_as_resolved": "26%"}, "mean bond length": {"bar": "missed, with an error in a change of 2.7% among films, against a bar of 2% and 22% for predicting no change", "least_change_taken_as_resolved": "4%"}, "mean coordination number": {"bar": "missed, with an error in a change of 13% (15% among films), against a bar of 10% and 69% for predicting no change", "least_change_taken_as_resolved": "17%"}}}, "atoms_in_the_cell": {"Ba": 17, "N": 12, "O": 47, "Si": 24}, "density_g_per_cm3": 4.138, "mean_coordination": 5.415, "mean_bond_length_angstrom": 2.314, "formation_energy_ev_per_atom": -2.76, "static_dielectric_constant": 11.339, "refractive_index": 1.748, "tauc_gap_ev": 5.137, "electronic_dielectric_constant": 2.989, "hse06_gap_between_levels_at_gamma_ev": 4.864, "failures": ["It gave no elastic constants. They came out unstable, which this method's noise can cause."], "structure_from_the_learned_potential": {"cubic_cell_side_angstrom": 11.646, "positions_angstrom": {"Ba": [[10.01, 0.816, 8.323], [11.428, 3.999, 1.385], [5.164, 6.074, 7.231], [9.895, 10.119, 4.239], [6.771, 11.517, 1.267], [5.098, 0.871, 5.412], [7.144, 3.437, 2.852], [7.487, 3.239, 8.016], [2.889, 8.82, 1.447], [6.658, 9.719, 6.886], [1.422, 7.147, 6.496], [1.927, 0.847, 10.805], [9.458, 5.719, 5.23], [8.342, 6.862, 0.921], [10.86, 4.808, 9.592], [2.33, 3.66, 4.406], [1.58, 10.991, 6.163]], "N": [[0.139, 1.998, 3.034], [11.159, 11.322, 1.419], [6.889, 2.3, 11.629], [7.242, 9.246, 11.061], [4.382, 2.877, 10.18], [2.584, 3.372, 1.585], [9.868, 8.969, 0.365], [4.966, 7.606, 3.695], [0.618, 2.264, 7.65], [3.398, 3.447, 7.935], [2.086, 7.319, 3.546], [2.295, 7.641, 10.598]], "O": [[8.953, 6.55, 10.009], [0.279, 5.033, 7.179], [11.168, 0.983, 10.654], [8.747, 4.334, 0.56], [3.829, 5.521, 9.623], [6.984, 7.347, 5.612], [0.812, 9.741, 11.308], [0.284, 8.756, 2.118], [10.911, 9.978, 7.143], [6.83, 7.767, 8.829], [0.708, 11.054, 3.832], [2.265, 9.907, 9.113], [3.372, 5.948, 0.557], [5.125, 4.056, 0.912], [4.101, 1.927, 3.354], [7.86, 5.683, 7.679], [4.98, 9.948, 2.114], [5.081, 7.461, 10.872], [7.751, 0.619, 3.609], [9.06, 2.863, 9.992], [8.943, 11.357, 11.307], [11.244, 7.891, 4.596], [5.018, 9.59, 9.362], [3.951, 10.479, 7.116], [2.669, 1.668, 5.979], [3.95, 5.273, 2.961], [0.074, 8.345, 9.067], [2.155, 0.636, 1.873], [11.487, 3.448, 5.233], [7.406, 2.49, 5.441], [5.44, 10.162, 4.729], [3.002, 1.089, 8.516], [9.876, 3.42, 7.329], [8.135, 0.002, 6.219], [1.703, 3.893, 10.215], [9.607, 3.608, 3.521], [7.404, 5.985, 3.374], [5.63, 1.488, 7.994], [9.393, 7.819, 7.727], [3.568, 7.965, 7.792], [7.135, 8.684, 3.282], [11.284, 6.182, 2.604], [9.45, 9.817, 9.36], [4.422, 1.465, 0.776], [3.476, 5.932, 5.381], [9.454, 1.897, 0.827], [9.903, 1.34, 4.985]], "Si": [[3.568, 6.619, 3.907], [6.659, 7.231, 4.047], [6.073, 8.559, 10.12], [11.28, 9.631, 0.889], [10.226, 0.59, 0.236], [8.462, 2.905, 11.495], [8.843, 9.728, 10.93], [3.605, 6.688, 10.753], [3.304, 1.878, 1.971], [0.411, 7.443, 3.232], [8.273, 6.9, 8.624], [10.639, 2.534, 4.115], [1.359, 8.826, 10.017], [5.295, 2.685, 11.631], [10.395, 9.003, 8.301], [2.258, 2.203, 7.443], [11.416, 3.509, 6.879], [3.145, 4.029, 9.585], [8.234, 1.147, 5.064], [3.708, 9.473, 8.325], [3.682, 4.636, 1.477], [0.62, 0.46, 2.62], [5.518, 9.256, 3.437], [4.35, 2.08, 8.664]]}}, "structure_relaxed_by_dft": {"cubic_cell_side_angstrom": 11.639, "positions_angstrom": {"Ba": [[10.017, 0.826, 8.346], [11.394, 4.0, 1.371], [5.151, 6.063, 7.224], [9.918, 10.114, 4.293], [6.823, 11.51, 1.293], [5.103, 0.876, 5.406], [7.145, 3.427, 2.847], [7.481, 3.231, 8.048], [2.888, 8.838, 1.45], [6.643, 9.713, 6.885], [1.422, 7.154, 6.474], [1.952, 0.877, 10.805], [9.424, 5.693, 5.249], [8.293, 6.853, 0.91], [10.864, 4.803, 9.585], [2.309, 3.657, 4.385], [1.6, 10.992, 6.179]], "N": [[0.153, 1.992, 3.036], [11.148, 11.312, 1.433], [6.889, 2.269, 11.606], [7.235, 9.259, 11.061], [4.393, 2.873, 10.157], [2.588, 3.352, 1.57], [9.861, 8.947, 0.361], [4.957, 7.607, 3.658], [0.61, 2.265, 7.643], [3.4, 3.452, 7.921], [2.082, 7.306, 3.514], [2.287, 7.634, 10.597]], "O": [[8.933, 6.533, 10.004], [0.283, 5.038, 7.178], [11.186, 1.024, 10.677], [8.726, 4.324, 0.566], [3.845, 5.519, 9.622], [6.957, 7.339, 5.608], [0.81, 9.737, 11.305], [0.283, 8.756, 2.128], [10.892, 9.968, 7.119], [6.82, 7.766, 8.828], [0.725, 11.038, 3.844], [2.251, 9.909, 9.103], [3.376, 5.943, 0.564], [5.125, 4.041, 0.897], [4.122, 1.928, 3.344], [7.837, 5.673, 7.67], [4.99, 9.965, 2.097], [5.083, 7.458, 10.881], [7.731, 0.632, 3.639], [9.08, 2.849, 9.998], [8.965, 11.352, 11.287], [11.231, 7.855, 4.589], [5.003, 9.59, 9.378], [3.967, 10.481, 7.122], [2.663, 1.686, 5.957], [3.962, 5.252, 2.958], [0.065, 8.347, 9.059], [2.165, 0.617, 1.877], [11.472, 3.459, 5.224], [7.408, 2.531, 5.45], [5.426, 10.157, 4.726], [2.989, 1.088, 8.487], [9.865, 3.429, 7.324], [8.114, 0.047, 6.264], [1.711, 3.894, 10.211], [9.604, 3.597, 3.503], [7.392, 5.974, 3.371], [5.629, 1.474, 7.979], [9.377, 7.806, 7.72], [3.57, 7.962, 7.795], [7.134, 8.684, 3.283], [11.277, 6.174, 2.561], [9.438, 9.816, 9.343], [4.419, 1.445, 0.759], [3.474, 5.924, 5.365], [9.434, 1.888, 0.851], [9.901, 1.341, 4.994]], "Si": [[3.566, 6.61, 3.885], [6.644, 7.228, 4.037], [6.068, 8.559, 10.125], [11.265, 9.621, 0.895], [10.234, 0.595, 0.252], [8.455, 2.89, 11.493], [8.844, 9.721, 10.92], [3.604, 6.686, 10.754], [3.313, 1.862, 1.966], [0.407, 7.43, 3.216], [8.256, 6.891, 8.616], [10.639, 2.528, 4.111], [1.352, 8.822, 10.013], [5.296, 2.669, 11.609], [10.379, 8.995, 8.287], [2.249, 2.218, 7.426], [11.407, 3.513, 6.873], [3.154, 4.027, 9.572], [8.229, 1.172, 5.09], [3.703, 9.473, 8.329], [3.684, 4.623, 1.47], [0.627, 0.448, 2.624], [5.515, 9.261, 3.426], [4.346, 2.075, 8.641]]}}, "run_times": ["melt and quench on the learned potential PET-MAD-S 1.6 (with VASP's single points, to correct its pressure), 6 runs (100 to 103 atoms): 4,099 to 9,682 s each on 4 vCPUs (AMD EPYC, Intel Xeon).", "r²SCAN+rVV10 relaxation in VASP, 6 runs (100 to 103 atoms): 643 to 1,354 s each on 16 vCPUs (AMD EPYC, Intel Xeon).", "r²SCAN response to a field in VASP, 4 runs (100 to 103 atoms): 866 to 1,842 s each on 16 vCPUs (AMD EPYC, Intel Xeon).", "r²SCAN+rVV10 force constants in VASP, 4 runs (100 to 103 atoms): 587 to 1,056 s each on 16 vCPUs (AMD EPYC, Intel Xeon).", "r²SCAN+rVV10 elastic constants in VASP, 5 runs (100 to 103 atoms): 969 to 1,744 s each on 16 vCPUs (AMD EPYC, Intel Xeon).", "HSE06 levels in VASP, 4 runs (100 to 103 atoms): 194 to 288 s each on 16 vCPUs (AMD EPYC, Intel Xeon).", "r²SCAN optical spectrum in VASP, 4 runs (100 to 103 atoms): 901 to 1,084 s each on 16 vCPUs (AMD EPYC, Intel Xeon).", "r²SCAN+rVV10 elastic constants in VASP, with no result: 1,697 s on 16 vCPUs (AMD EPYC)."]}